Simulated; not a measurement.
{"formula": "Sc5Si3", "space_group": "P6_3/mcm", "property": "relaxed structure and ground state", "method": {"name": "LDA", "program": "dft", "in_general": "The crystal is relaxed with density functional theory in a plane-wave PAW code, using LDA, the local density approximation, with spin. DFT starts from a learned potential's guess (PET-MAD or PET-OMat) where that lies near the starting structure, and from the starting structure too where the guess goes far. A few collinear magnetic orders are tried wherever a moment survives, and the relaxation keeps the starting symmetry unless such an order lowers it. All this is at 0 K, for perfectly ordered crystals, without zero-point energy, spin–orbit coupling, a Hubbard U or long-range dispersion forces.", "caveats": ["Its PAW files were made for PBE, and in tests two programs' LDA formation energies typically differed by 0.01 eV per atom, and by 0.02 in oxides."]}, "values": {"volume_Å3_per_atom": 18.51, "density_g_per_cm3": 3.46, "formation_energy_eV_per_atom": -0.827, "band_gap_eV": 0.0, "magnetic_order": "none"}, "structure": {"cell": {"a": 7.754, "c": 5.689}, "sites": [["Sc", "4d", "1/3", "2/3", 0], ["Sc", "6g", 0.2412, 0, 0.25], ["Si", "6g", 0.6045, 0, 0.25]], "relaxed_in": "LDA", "starting_structure": "a calculated one from the Materials Project", "before_relaxation": {"space_group": "P6_3/mcm", "cell": {"a": 7.895, "c": 5.845}, "sites": [["Sc", "4d", "1/3", "2/3", 0], ["Sc", "6g", 0.2415, 0, 0.25], ["Si", "6g", 0.6053, 0, 0.25]]}}, "notes_on_the_results": {"notes": ["Relaxed Sc₅Si₃: space group P6_3/mcm, 16 atoms in the primitive cell, 18.51 Å³ per atom, 3.46 g/cm³", "Neighbours: Sc1 has 6 Si at 2.77 Å and 8 Sc (2 at 2.84 and 6 at 3.33 Å). Sc2 has 5 Si (2 at 2.68, 1 at 2.82 and 2 at 3.09 Å) and 10 Sc (2 at 3.24, 4 at 3.33 and 4 at 3.40 Å). Si has 9 Sc at 2.68 to 3.09 Å. The shortest Si–Si distance is 3.27 Å.", "Formation energy: −0.827 eV per atom, from hcp Sc (space group P6_3/mmc) and Si (space group Fd-3m).", "Magnetism: no moments. No lower state came from starting with parallel spins.", "Band gap (LDA): none, so it is a metal. The density of states at the Fermi level, averaged over about 0.1 eV, is 0.66 per eV per atom."]}, "run_times": {"this_calculation": ["LDA single point, 5 runs (16 atoms): from 7 s (36 k-points, spin-polarised) to 23 s (441 k-points) on 4 vCPUs, summing to 71 s.", "LDA relaxation (16 atoms, 175 k-points, 5 steps): 6 s on 16 vCPUs (AMD EPYC).", "LDA single point with band energies (16 atoms, 175 k-points, bands at 96 k-points): 23 s on 16 vCPUs (Intel Xeon).", "Together these used 12 vCPU-minutes."]}}